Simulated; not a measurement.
{"formula": "MgIrZnSi", "space_group": "P-6m2", "property": "plasma frequency and Fermi velocity", "method": {"name": "r²SCAN", "program": "The DFT code and BoltzTraP2 26.3.1", "known_error": "In our tests on 28 metals, its plasma frequencies missed the measured ones by 13% in the median and were mostly too high, most of all in the magnets Fe and FeSn, at 1.7 and 2.6 times the measured."}, "notes": ["BoltzTraP2 interpolated the bands from 150 irreducible k-points. The sums over the Fermi surface are at 300 K, without spin–orbit coupling. The plasma frequency is Drude's, unscreened. All electrons are taken to have one mean free path λ, which isn't calculated. Correlations that make electrons heavier are left out."], "values": {"plasma_frequency_eV": 5.49, "rms_fermi_velocity_1e5_m_per_s": 10.7, "resistivity_times_mean_free_path_1e-16_ohm_m2": 18.1, "lowest_plasma_frequency_eV": 1.25, "highest_plasma_frequency_eV": 6.66, "resistivity_times_mean_free_path_along_best_axis_1e-16_ohm_m2": 12.3, "resistivity_times_mean_free_path_along_worst_axis_1e-16_ohm_m2": 317}, "structure": {"cell": {"a": 4.102, "c": 8.519}, "sites": [["Mg", "2g", 0, 0, 0.3207], ["Ir", "1a", 0, 0, 0], ["Ir", "1d", "1/3", "2/3", 0.5], ["Zn", "2h", "1/3", "2/3", 0.1656], ["Si", "1e", "2/3", "1/3", 0], ["Si", "1f", "2/3", "1/3", 0.5]], "relaxed_in": "r²SCAN", "starting_structure": "a calculated one from the Open Quantum Materials Database"}, "ground_state": {"method": "r²SCAN", "program": "dft", "energy_above_hull_meV_per_atom": 0, "magnetic_order": "none"}, "notes_on_the_results": {"notes": ["The plasma frequency is 6.66 eV in the ab plane and 1.25 along c, with a root mean square of 5.49. On their own k-mesh, these sums have 0.16 states per eV and atom at the Fermi level.", "The resistivity times λ is 12.3 × 10⁻¹⁶ Ω m² in the ab plane and 317 along c, with a harmonic mean of 18.1."]}, "run_times": {"this_property": ["r²SCAN single point with band energies, 2 runs (8 atoms, 500 k-points): 16 s (bands at 64 k-points) and 21 s (bands at 150 k-points) on 4 vCPUs (AMD EPYC).", "r²SCAN single point with band energies (8 atoms, 500 k-points, bands at 320 k-points): 10 s on 16 vCPUs (AMD EPYC).", "BoltzTraP2, band interpolation and Boltzmann transport, 2 runs (8 atoms, 4 bands): 8 s (64 irreducible k-points) and 11 s (150 irreducible k-points) on 4 vCPUs (AMD EPYC).", "Together these used 6.4 vCPU-minutes."]}}